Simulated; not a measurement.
{"formula": "C6H8N2NiO4S", "space_group": "Cmcm", "property": "Bader charges", "method": {"name": "r²SCAN+rVV10, with Bader's analysis of the density", "program": "our DFT code", "known_error": "In our tests on over 100 crystals, our DFT code's and VASP's mean charges of an element differed by 0.01 e in the median, and by about 0.3 e at most, in perchlorates, where our DFT code's match a calculation with all the electrons."}, "notes": ["Sites are numbered by element in the order of the structure's list, and are given only where an element's atoms differ by 0.05 e or more.", "A Bader charge is not an oxidation state: in a salt it's usually smaller, and in an alloy it also counts how the atoms share the space.", "Our own script averages the atoms' charges, and gives any maximum of the density on a bond between two like atoms of a non-metal or metalloid to those atoms.", "The remaining notes are on the crystal's structure and ground state.", "Without a U, the gap in r²SCAN+rVV10 of a compound with moments on an open d shell can be several times too narrow.", "r²SCAN+rVV10 can choose the wrong magnetic order, or give one to a crystal that really has none."], "values": {"mean_charges_e": {"N": -1.19, "H": 0.26, "Ni": 1.28, "C": 0.1, "O": -1.41, "S": 4.05}, "charges_of_unlike_sites_e": {"H1": 0.45, "H2": 0.07, "C1": 0.34, "C2": -0.02}, "mean_basin_volumes_Å3": {"N": 12.0, "H": 4.3, "Ni": 9.4, "C": 9.8, "O": 14.0, "S": 3.5}}, "structure": {"cell": {"a": 6.426, "b": 7.149, "c": 16.232}, "sites": [["N", "8f", 0, 0.1974, 0.1502], ["H", "16h", 0.1283, 0.2799, 0.1565], ["H", "16h", 0.1678, 0.4084, 0.5654], ["Ni", "4c", 0, 1.0182, 0.25], ["C", "8f", 0, 0.1006, 0.0734], ["C", "16h", 0.1873, 0.0498, 0.0366], ["O", "8f", 0, 0.2414, 0.6771], ["O", "8g", 0.1829, 0.5064, 0.25], ["S", "4c", 0, 0.633, 0.25]], "relaxed_in": "r²SCAN+rVV10", "starting_structure": "a measured one from the Crystallography Open Database"}, "ground_state": {"method": "r²SCAN+rVV10", "program": "our DFT code", "energy_above_hull_meV_per_atom": 160, "magnetic_order": "antiferromagnetic"}, "run_times": {"this_property": ["Our DFT code, r²SCAN+rVV10 single point with Bader charges (88 atoms, 64 k-points, spin-polarised): 2.6 min on 16 vCPUs (AMD EPYC)."]}}